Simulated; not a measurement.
{"formula": "Cu2GeTe3", "space_group": "Imm2", "property": "dilute substitutional solute", "of": {"solute": "Sb"}, "method": {"name": "r²SCAN+rVV10 supercell, relaxed in a fixed cell and corrected for its strain", "program": "dft", "known_error": "In pure non-magnetic metals, plain r²SCAN missed 22 measured heats of solution by 0.13 eV on average and up to 0.5, 32 changes of volume by 0.6 Å³ and up to 3.8, with transition metals' the worst, and 18 bindings with a vacancy by 0.07 eV and up to 0.2, and all three heats at saturation were 0.3 to 0.7 eV too high; no compound was checked."}, "notes": ["One atom of Sb took the place of one of Te or Ge or Cu in a supercell of 48 atoms that repeats every 10.4 Å, and the atoms were relaxed in the fixed cell. Each of four unlike sites was calculated.", "An element's sites are numbered in the order in which the structure lists them.", "The values leave out spin–orbit coupling.", "The remaining notes are on the crystal's structure and ground state.", "r²SCAN+rVV10 puts Cu's and Ag's filled d levels too high, so such a compound's gap is typically 0.6 to 1.1 eV too narrow, and can close."], "structure": {"cell": {"a": 4.272, "b": 12.591, "c": 5.883}, "sites": [["Cu", "4d", 0, 0.3326, 0], ["Ge", "2a", 0, 0, 0.0245], ["Te", "2b", 0, 0.5, 0.2434], ["Te", "4d", 0, 0.1729, 0.2673]], "relaxed_in": "r²SCAN+rVV10", "starting_structure": "a calculated one from the Materials Project"}, "values": {"replaces": "Te", "site": ["Te", "2b", 0, 0.5, 0.2434], "heat_of_solution_from_its_element_eV": 0.11, "chemical_potential_of_the_replaced_atom_for_that_heat_from_its_element_eV": -0.14, "heat_of_solution_at_saturation_eV": 0.24, "change_of_volume_Å3_per_solute_atom": -3.4}, "ground_state": {"method": "r²SCAN+rVV10", "program": "dft", "energy_above_hull_meV_per_atom": 15, "magnetic_order": "none"}, "notes_on_the_results": {"notes": ["Its heat of solution on Te1 is 0.11 eV, counted from rhombohedral Sb (space group R-3m). That is for the growth of the host that favours the solute most, with a chemical potential, counted from the element at 0 K, of −0.14 eV for Te, in equilibrium with elemental Ge and solid GeTe from Alexandria. The heat would be 0.51 eV on Ge, 0.60 eV on Te2 and 1.89 eV on Cu, in the growth that favours each. So those differences needn't be site preferences. The Sb prefers the site of Te1 to that of Ge by 0.53 eV where the host is grown poorest in Te, and the site of Te1 to that of Ge by 0.26 eV where it is poorest in Ge or Cu. At saturation the heat on Te1 is 0.24 eV, with chemical potentials, counted from the elements at 0 K, of −0.13 eV for Sb and −0.14 eV for Te, in equilibrium with elemental Ge, solid GeTe from Alexandria and solid GeSbTe₃ (structure by analogy). That heat depends on how stable solid GeTe and solid GeSbTe₃ really are, for which only a predicted structure was used. The higher the heat at saturation, the less dissolves.", "With the Sb on Te1, relaxing moves the nearest atoms: 2 Cu by 0.01 Å outwards; 2 Ge by 0.10 Å inwards. The Sb ends 0.10 Å off the site, and as nearest neighbours has 2 Cu at 2.51 Å and 2 Ge at 2.66 Å. By the cell's stress and the host's bulk modulus, each atom of Sb would shrink the crystal by 3.4 Å³, or 13% of a mean atom's volume. This state has no moments, and no run started with one on the solute.", "On Ge the Sb would change the volume by +13.7 Å³, and has 4 Te at 2.81 to 2.96 Å. On Te2 it would change the volume by −2.1 Å³, and has 3 Cu at 2.51 Å and 1 Ge at 2.60 Å. On Cu it would change the volume by +30.5 Å³, ends 0.54 Å off the site, and has 4 Te at 2.87 to 3.09 Å.", "No site between the atoms was calculated. Each cell was relaxed again after the Sb had been pushed 0.3 Å off its place, so that no symmetry could hold it. That gained no more than 0.02 eV. A lower form may still have been missed. Zero-point motion and the entropy of vibrations are left out."]}, "run_times": {"this_property": ["Choice of a supercell: 3 s on 16 vCPUs (AMD EPYC).", "r²SCAN+rVV10 single point (6 atoms, 1,024 k-points): 24 s on 4 vCPUs (Intel Xeon 6975P-C).", "r²SCAN+rVV10 single point, 10 runs: from 11 s (6 atoms, 1,024 k-points) to 2.4 min (48 atoms, 128 k-points) on 16 vCPUs (AMD EPYC), summing to 14 min.", "r²SCAN+rVV10 relaxation in a fixed cell, 12 runs (48 atoms, 16 k-points): from 39 s (4 steps) to 2.0 min (9 steps) on 16 vCPUs (AMD EPYC), summing to 14 min.", "Together these used 7.5 vCPU-hours.", "Its runs, timed or not, include those on the perfect crystal, but not any shared ones behind its elements' energies and its competing phases."]}}